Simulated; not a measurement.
{"formula": "Mg3Nb6O11", "space_group": "P-3m1", "property": "point defect", "of": {"defect": "C on O's site", "site": ["O", "3f", 0.5, 0, 0.5]}, "method": {"name": "r²SCAN supercell at one k-point, searched from several starting structures in PBEsol, relaxed in VASP, given its energies by single points in our DFT code, corrected for its size, and set against HSE06's band edges", "program": "VASP 6.6.1 for the supercells' structures, with our DFT code for their energies, our DFT code for the band edges and the permittivity, and pydefect 0.10.1 for the correction", "known_error": "Twenty-four acceptors' levels were 0.26 eV from measured ones on average, and mostly too deep; formation energies were 0.5 eV off for Schottky and Frenkel pairs, nearly all in halides, and a like calculation of neutral oxygen vacancies was 0.8 eV off. All those tests but the oxygen vacancies' had VASP's energies for the supercells, and not our DFT code's. The cells weren't relaxed again in our DFT code, which would usually change the energies only slightly. A capture's relaxation and emission peak are more sensitive to that."}, "notes": ["Charges from 0 to −2 were calculated, in a supercell of 60 atoms whose images lie 9.6 Å apart. There, at one mean-value k-point, away from Γ, VASP relaxed nine defect structures with PBEsol, and then, with r²SCAN, the best at each charge that the defect held. A relaxation stops, often at its first step in the second functional, once it is predicted to gain under 4 meV more in the first or 8 meV in the second, and that gain is counted. One that runs out of steps may have up to 50 meV left. The size correction (after Kumagai and Oba) uses a static permittivity of 10.3 to 14.3 by axis. Of three sites it is on the one that is lowest at a charge of −2, by 1.67 and 1.76 eV in PBEsol. Its other charges were started only there, and on another site its levels may differ.", "O₂ is taken as no richer than at 1000 K and 1 bar, and all else is at 0 K."], "caution": "Some of these results are doubtful; see the notes after them.", "structure": {"cell": {"a": 6.049, "c": 7.467}, "sites": [["Mg", "1a", 0, 0, 0], ["Mg", "2d", "1/3", "2/3", 0.0765], ["Nb", "6i", 0.1544, 0.8456, 0.653], ["O", "2d", "1/3", "2/3", 0.8123], ["O", "3f", 0.5, 0, 0.5], ["O", "6i", 0.1559, 0.8441, 0.1733]], "relaxed_in": "r²SCAN", "starting_structure": "a measured one from the Crystallography Open Database"}, "values": {"host_band_gap_eV": 1.23, "stable_charges": [0, -1, -2], "further_charges_may_be_stable": true, "transition_levels": [{"charges": "0/-1", "above_valence_band_eV": null, "below_conduction_band_eV": null}, {"charges": "-1/-2", "above_valence_band_eV": 1.1, "below_conduction_band_eV": 0.13}], "formation_energy_with_fermi_level_at_valence_band_top_eV": {"0": null, "-1": 2.9, "-2": 4.0}, "formation_energy_with_fermi_level_in_mid_gap_eV": null, "growth_for_these_energies": {"favours_the_defect": "most", "chemical_potentials_from_elements_at_0_K_eV": {"C": -0.9, "O": -4.08}, "in_equilibrium_with": ["solid MgO from the Materials Project", "solid MgNb₂O₄ from our own calculations", "solid Nb₆C₅ from the Materials Project"]}, "unpaired_electrons": {"0": null, "-1": 1, "-2": 0}}, "ground_state": {"method": "r²SCAN", "program": "our DFT code", "energy_above_hull_meV_per_atom": 0, "magnetic_order": "none"}, "notes_on_the_results": {"notes": ["Aligned by the mean electrostatic potential, HSE06's valence-band top lies 0.40 eV below r²SCAN's, and its conduction-band bottom 0.34 eV above r²SCAN's, whose gap is 0.50 eV with the supercell's settings. Unless it is said below, a deep level stays put while those edges move, so its depth changes by that edge's shift.", "The formation energies and levels are from single points in our DFT code with r²SCAN, at the same k-point, on the structures that VASP relaxed: the perfect cell's and the defect's at charges of 0, −1 and −2. The elements' energies are our DFT code's too, as the chemical potentials are. The structures, the spins, the orbitals that decide which states count and the relaxation that follows a capture are VASP's. So are r²SCAN's own gap and band edges above.", "At a charge of −2, it has 4 Nb at 2.10 Å, where O had 4 Nb at 2.14 Å. At a charge of −1, with one unpaired electron, it has 4 Nb at 2.09 Å, where O had 4 Nb at 2.14 Å. At a charge of 0, it has 4 Nb at 2.09 Å, where O had 4 Nb at 2.14 Å.", "No run was made at a positive charge, since the search stops where PBEsol shows no level of the defect's own for more holes, so such a state isn't ruled out. That near the conduction-band bottom, and at so high a charge, (−1/−2) may not lie in the gap at all, given the error of the correction for the cell's size. Not every starting structure settled in the search for a distortion that traps a hole at a charge of −2, so a lower state at a charge of −1 may have been missed.", "The level (−1/−2) lies inside r²SCAN's own conduction band, and would leave the gap if it moved with that edge to HSE06's. Only the nearest neighbours are listed, so longer bonds may be left out.", "With two or more holes, this defect may have a lower structure than the search found, since the atoms around it can then bond or move in more ways than were tried. So the values that this is likeliest to change aren't given, and the others are for the structures that were found.", "The remaining notes are on the crystal's structure and ground state.", "At its size, the gap in r²SCAN is typically 20 to 40% too narrow, by our tests, and can be under half the real one."]}, "run_times": {"this_property": ["Our DFT code, r²SCAN single point, 5 runs: from 5 s (20 atoms, 36 k-points) to 48 s (60 atoms, 1 k-point, spin-polarised, charged cell) on 4 vCPUs (Intel Xeon), summing to 2.0 min.", "Our DFT code, HSE06 single point with band energies (20 atoms, 100 k-points, bands at 2 k-points): 1.9 min on 16 vCPUs (AMD EPYC).", "Our DFT code, r²SCAN single point with band energies (20 atoms, 100 k-points, bands at 4 k-points): 6 s on 4 vCPUs (AMD EPYC).", "Our DFT code, r²SCAN DFPT Γ-point phonons, permittivity and Born charges with their ground state (20 atoms, 5×5×5 k-mesh, 5×5×5 k-mesh for the density and further k-points of its own for the field's response): 3.2 min on 4 vCPUs (Intel Xeon Platinum 8488C).", "pydefect, finite-size charge corrections, 9 runs: 2 to 3 s each on 4 vCPUs (AMD EPYC), summing to 19 s.", "Its runs, timed or not, include those on the perfect crystal, and any on an element, but not those behind its hull of competing phases."]}}